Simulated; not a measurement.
{"material": "amorphous SiO₂/largely crystalline HfO₂ with an oxide layer of 75% Pa and 25% Nb", "family": "dipole layers between amorphous silica and largely crystalline hafnia", "design": {"dopant": "Nb", "codopant": "Pa", "share": 75}, "added_cations_1e14_per_cm2": {"Nb": 1.81, "Pa": 5.44}, "method": "Learned potentials made this structure. NEP89 quenched the two films, and PET-MAD relaxed them, and then, with every mass set to 25 u, melted the middle of the stack at 5000 K, held it at 3200 K for 4.5 ps, cooled it to 1400 K in 9 ps and then to 100 K, and relaxed it. r²SCAN at 500 eV (PAW, Γ point, dipole correction) then relaxed it for up to 12 steps, towards 0.12 eV/Å. Atoms tagged 0 stayed where the potentials put them, and those tagged 2 moved as one body. The undoped stacks' and crystalline oxides' values were calculated beforehand in the DFT code, with the same PAW files. A threshold shift is the vacuum step of a blank, which is the same stack with a layer of HfO₂, less this stack's.", "check_against_measurements": "This method missed its check: for six elements, differences between mean shifts were 0.32 V off, where 0.25 was allowed and predicting no change gives 0.44. That supports a large change's direction, and not its size. The other quantities are unchecked. No measured shift was compared for Nb. No measured shift was compared for Pa.", "limits": "There is no silicon channel, gate metal or fixed charge, and the layer was put at the interface by hand. The potentials have no explicit long-range electrostatics. PET-MAD's energies favour large dipoles more than r²SCAN's do, so it probably exaggerates differences between layers. The slab's free faces can set its gap. The melt's height is fixed by an assumed volume for each oxide, which the added thickness mostly repeats.", "note": "This is one small glass. Its step scatters from glass to glass by 0.6 to 1.2 V, depending on the layer, so only the mean of many is a prediction. A state's shares are as the DFT code divides it among the atoms, and another division would give other shares.", "zero_of_the_shifts": "The blank only adds HfO₂ to HfO₂, which should shift nothing, yet its vacuum step lies 0.26 ± 0.05 V from that of the stack with no layer, for an unknown cause. So the zero of these shifts is unsure by about that much, and those from the blank were mostly more negative than the measured ones. This layer's mean shift is negative from the blank and positive from the stack with no layer, so the calculation doesn't show which way it moves a threshold.", "threshold_shift_of_all_cells_V": {"mean": -0.155, "standard_error": 0.06, "cells": 128, "mean_from_the_stack_with_no_layer": 0.11}, "r2SCAN": {"vacuum_step_hafnia_less_silica_eV": -1.167, "slab_gap_eV": 2.787, "highest_filled_state_shares": {"O": 0.93, "Si": 0.0, "Hf": 0.02, "Pa": 0.03, "Nb": 0.01}, "lowest_empty_state_shares": {"O": 0.14, "Si": 0.0, "Hf": 0.0, "Pa": 0.81, "Nb": 0.04}, "threshold_shift_V": -0.832, "largest_force_left_eV_per_angstrom": 0.187, "dopants": {"Nb": {"effective_coordination_number": 4.95, "oxygen_bond_angstrom": 1.97, "share_of_its_oxygens_on_Si": 0.09, "share_of_its_oxygens_on_Hf": 0.64}, "Pa": {"effective_coordination_number": 5.65, "oxygen_bond_angstrom": 2.191, "share_of_its_oxygens_on_Si": 0.24, "share_of_its_oxygens_on_Hf": 0.55}}, "Si_O_Si_bridges": 44, "oxygens_on_one_Si": 8, "O_O_bonds": 0}, "HSE06_on_that_structure": {"vacuum_step_hafnia_less_silica_eV": -1.232, "slab_gap_eV": 4.09}, "structure_from_the_learned_potentials": {"cell_angstrom": [10.5, 10.5, 30.0], "elements": "O O O O Si O O Si O O O Si O O Si O O Si O O O O O O O O O O Si O Si O Si O O Si O Si O O O O Si O Si O O Si O O Si Si Si O O Si O O O O O Si Si O Si Si O Si Si Si O O O O O O O O O O O Hf Hf O Hf Hf O O O O O O O O O O O O O Hf O Hf O Hf O O O Hf O O O O Hf O O O O O Hf O Hf O Hf Hf Hf Hf Hf Hf Hf Hf O O O Hf Hf O O Hf O O O Hf O Hf O O O O Pa O O O O O Pa Pa Nb O Pa O O O Pa O O O O O O O Pa Nb", "tags": "1011110101001111001100110100100110001000100101010101011100000001010010011121111122212121112221212222221212111222111122121121111121221222222211121111111111111111111111111111", "positions_angstrom": [[1.107, 1.586, 10.27], [8.316, 8.392, 5.536], [4.461, 3.736, 11.729], [5.428, 10.305, 14.246], [1.264, 1.698, 11.913], [8.966, 5.188, 12.35], [6.318, 6.711, 5.357], [4.388, 2.136, 11.68], [1.421, 1.264, 5.611], [5.987, 9.537, 10.431], [6.534, 1.057, 6.036], [5.37, 5.598, 6.049], [3.556, 9.776, 10.197], [4.403, 5.144, 9.624], [7.306, 9.083, 11.241], [0.386, 3.011, 12.343], [9.181, 1.003, 5.677], [1.27, 0.757, 8.908], [7.437, 10.146, 12.444], [7.545, 1.442, 14.372], [0.269, 9.429, 5.812], [5.67, 9.144, 5.844], [7.413, 7.554, 11.908], [3.12, 7.471, 9.036], [2.613, 5.385, 7.652], [6.567, 5.24, 11.246], [7.86, 4.992, 8.213], [8.038, 2.604, 7.394], [4.936, 5.133, 11.128], [3.978, 0.631, 5.812], [2.709, 4.539, 6.268], [8.822, 6.266, 10.025], [2.426, 8.669, 9.923], [3.137, 3.019, 6.565], [5.168, 0.045, 8.109], [8.206, 8.943, 8.436], [1.26, 9.625, 9.306], [0.126, 0.5, 6.195], [1.202, 4.577, 5.676], [2.591, 0.856, 7.981], [2.875, 1.781, 12.175], [9.595, 8.329, 7.858], [6.825, 8.054, 6.118], [4.305, 6.323, 12.008], [2.78, 1.459, 6.48], [4.753, 1.513, 10.219], [8.992, 4.563, 5.874], [7.966, 6.079, 11.387], [10.44, 6.802, 5.883], [1.898, 3.058, 16.338], [10.389, 5.257, 6.356], [0.491, 10.076, 14.152], [3.793, 6.082, 8.493], [9.47, 9.616, 14.492], [9.774, 3.928, 10.202], [6.538, 0.629, 13.398], [3.939, 5.173, 5.38], [8.042, 10.459, 7.871], [7.034, 8.044, 7.747], [0.086, 0.824, 7.807], [4.993, 6.322, 7.45], [9.786, 8.22, 6.242], [7.77, 4.099, 6.864], [8.392, 9.047, 10.04], [9.235, 4.966, 9.083], [4.89, 10.479, 9.696], [6.305, 4.276, 6.205], [5.329, 0.082, 6.486], [10.301, 4.398, 11.711], [7.97, 1.132, 6.759], [10.423, 5.112, 7.991], [1.975, 8.034, 11.338], [5.424, 1.983, 16.206], [9.867, 3.479, 20.942], [5.796, 7.024, 24.588], [9.96, 7.008, 20.94], [4.833, 3.507, 21.056], [1.91, 3.485, 20.717], [2.018, 0.069, 20.655], [1.008, 5.466, 11.79], [8.558, 1.773, 22.826], [1.838, 8.77, 24.215], [4.425, 0.021, 23.116], [4.685, 10.488, 20.879], [9.672, 3.523, 23.115], [5.948, 5.232, 20.609], [5.837, 5.268, 22.632], [6.427, 5.055, 15.007], [3.998, 7.978, 14.092], [9.394, 0.205, 17.183], [8.238, 7.019, 24.641], [2.986, 0.02, 24.639], [3.309, 5.271, 22.827], [4.142, 4.259, 16.784], [0.545, 7.023, 24.587], [1.96, 1.394, 18.321], [5.796, 3.52, 24.59], [0.588, 8.769, 22.63], [2.986, 3.52, 24.643], [1.838, 5.27, 24.215], [8.237, 0.02, 24.639], [7.09, 8.77, 24.216], [7.175, 0.072, 20.743], [1.838, 1.768, 24.215], [2.04, 5.235, 18.854], [0.586, 5.271, 22.629], [9.962, 0.07, 21.038], [0.914, 8.735, 20.565], [4.724, 7.027, 20.959], [3.309, 1.772, 22.826], [8.56, 8.77, 22.826], [8.558, 5.272, 22.825], [8.848, 7.143, 19.077], [6.855, 10.043, 16.594], [4.546, 1.754, 18.954], [1.309, 8.679, 14.038], [8.237, 3.522, 24.642], [5.836, 1.762, 22.633], [3.444, 10.4, 19.183], [0.586, 1.762, 22.631], [3.707, 2.331, 17.19], [2.212, 8.753, 18.878], [7.089, 1.769, 24.217], [6.125, 8.722, 20.429], [6.128, 5.348, 17.031], [0.799, 5.171, 20.487], [0.948, 1.836, 20.59], [8.794, 3.441, 19.051], [4.423, 3.522, 23.119], [5.951, 1.83, 20.457], [2.986, 7.02, 24.64], [5.837, 8.768, 22.632], [1.972, 6.952, 20.7], [9.675, 0.022, 23.114], [7.089, 5.27, 24.217], [3.309, 8.771, 22.826], [0.546, 3.522, 24.585], [4.424, 7.022, 23.116], [5.796, 0.022, 24.588], [0.545, 0.021, 24.587], [9.638, 2.784, 16.78], [8.743, 10.495, 19.413], [6.827, 8.048, 14.805], [9.675, 7.021, 23.114], [7.552, 6.657, 17.471], [5.617, 1.662, 12.589], [9.876, 7.552, 17.038], [0.682, 0.454, 12.775], [2.014, 6.878, 13.094], [5.113, 5.495, 18.817], [5.046, 7.073, 16.387], [7.472, 1.575, 18.727], [7.224, 3.62, 20.29], [9.725, 5.22, 18.99], [8.526, 8.547, 16.099], [7.435, 1.76, 16.469], [2.405, 4.993, 15.874], [7.25, 6.831, 20.382], [4.943, 9.211, 15.94], [2.505, 6.583, 16.766], [3.546, 5.28, 14.376], [0.938, 0.54, 15.431], [3.284, 6.841, 18.883], [7.371, 3.821, 17.503], [10.034, 8.857, 19.175], [1.083, 5.694, 14.654], [4.788, 8.784, 18.856], [7.593, 8.871, 18.932], [10.082, 1.783, 19.045], [3.714, 0.078, 16.99], [5.432, 6.488, 14.039], [0.432, 1.485, 17.022]]}, "structure_after_r2SCAN": {"cell_angstrom": [10.5, 10.5, 30.0], "elements": "O O O O Si O O Si O O O Si O O Si O O Si O O O O O O O O O O Si O Si O Si O O Si O Si O O O O Si O Si O O Si O O Si Si Si O O Si O O O O O Si Si O Si Si O Si Si Si O O O O O O O O O O O Hf Hf O Hf Hf O O O O O O O O O O O O O Hf O Hf O Hf O O O Hf O O O O Hf O O O O O Hf O Hf O Hf Hf Hf Hf Hf Hf Hf Hf O O O Hf Hf O O Hf O O O Hf O Hf O O O O Pa O O O O O Pa Pa Nb O Pa O O O Pa O O O O O O O Pa Nb", "tags": "1011110101001111001100110100100110001000100101010101011100000001010010011121111122212121112221212222221212111222111122121121111121221222222211121111111111111111111111111111", "positions_angstrom": [[1.165, 1.62, 10.251], [8.316, 8.392, 5.536], [4.444, 3.741, 11.691], [5.536, 10.432, 14.166], [1.329, 1.705, 11.889], [8.977, 5.181, 12.345], [6.318, 6.711, 5.357], [4.444, 2.14, 11.669], [1.421, 1.264, 5.611], [5.992, 9.49, 10.415], [6.534, 1.057, 6.036], [5.37, 5.598, 6.049], [3.564, 9.754, 10.216], [4.438, 5.149, 9.605], [7.331, 9.088, 11.216], [0.42, 2.993, 12.338], [9.181, 1.003, 5.677], [1.27, 0.757, 8.908], [7.504, 10.192, 12.36], [7.764, 1.464, 14.246], [0.269, 9.429, 5.812], [5.67, 9.144, 5.844], [7.427, 7.554, 11.896], [3.123, 7.47, 9.035], [2.613, 5.385, 7.652], [6.572, 5.252, 11.294], [7.86, 4.992, 8.213], [8.038, 2.604, 7.394], [4.944, 5.129, 11.112], [3.978, 0.631, 5.812], [2.709, 4.539, 6.268], [8.816, 6.276, 10.013], [2.422, 8.653, 9.947], [3.137, 3.019, 6.565], [5.168, 0.045, 8.109], [8.206, 8.943, 8.436], [1.267, 9.628, 9.329], [0.126, 0.5, 6.195], [1.202, 4.577, 5.676], [2.591, 0.856, 7.981], [2.94, 1.772, 12.185], [9.595, 8.329, 7.858], [6.825, 8.054, 6.118], [4.306, 6.322, 11.987], [2.78, 1.459, 6.48], [4.782, 1.486, 10.22], [8.992, 4.563, 5.874], [7.989, 6.071, 11.379], [10.44, 6.802, 5.883], [2.129, 3.069, 16.262], [10.389, 5.257, 6.356], [0.672, 10.056, 14.083], [3.793, 6.082, 8.493], [9.68, 9.532, 14.404], [9.82, 3.966, 10.217], [6.667, 0.719, 13.32], [3.939, 5.173, 5.38], [8.042, 10.459, 7.871], [7.034, 8.044, 7.747], [0.086, 0.824, 7.807], [4.993, 6.322, 7.45], [9.786, 8.22, 6.242], [7.77, 4.099, 6.864], [8.419, 9.037, 10.031], [9.235, 4.966, 9.083], [4.893, 10.452, 9.694], [6.305, 4.276, 6.205], [5.329, 0.082, 6.486], [10.343, 4.404, 11.74], [7.97, 1.132, 6.759], [10.423, 5.112, 7.991], [1.991, 7.97, 11.347], [5.764, 2.217, 16.067], [10.374, 3.53, 20.671], [6.307, 7.085, 24.339], [10.468, 7.058, 20.677], [5.322, 3.579, 20.813], [2.398, 3.571, 20.318], [2.501, 0.136, 20.497], [1.038, 5.471, 11.936], [9.07, 1.834, 22.577], [2.35, 8.831, 23.966], [4.936, 0.082, 22.866], [5.187, 10.564, 20.646], [10.184, 3.584, 22.866], [6.448, 5.302, 20.384], [6.348, 5.329, 22.383], [6.646, 5.115, 14.822], [4.269, 8.077, 14.008], [9.515, 0.297, 16.964], [8.749, 7.08, 24.392], [3.497, 0.082, 24.39], [3.821, 5.332, 22.578], [4.348, 4.412, 16.66], [1.056, 7.084, 24.338], [2.339, 1.461, 18.228], [6.307, 3.581, 24.341], [1.099, 8.83, 22.381], [3.498, 3.581, 24.394], [2.349, 5.331, 23.966], [8.748, 0.081, 24.39], [7.602, 8.831, 23.967], [7.665, 0.06, 20.513], [2.35, 1.83, 23.966], [2.348, 5.367, 18.273], [1.098, 5.332, 22.38], [10.456, 0.143, 20.778], [1.378, 8.802, 20.328], [5.191, 7.126, 20.686], [3.82, 1.833, 22.577], [9.072, 8.831, 22.577], [9.069, 5.333, 22.576], [9.326, 7.186, 18.855], [6.979, 10.155, 16.442], [4.967, 1.859, 18.767], [1.586, 8.716, 13.989], [8.748, 3.583, 24.393], [6.348, 1.824, 22.384], [3.888, 10.514, 19.011], [1.097, 1.823, 22.382], [4.046, 2.459, 17.054], [2.699, 8.846, 18.714], [7.6, 1.83, 23.968], [6.601, 8.791, 20.174], [6.489, 5.376, 16.847], [1.268, 5.203, 20.163], [1.413, 1.89, 20.319], [9.22, 3.497, 18.81], [4.935, 3.583, 22.87], [6.414, 1.906, 20.233], [3.498, 7.081, 24.391], [6.348, 8.83, 22.383], [2.467, 6.933, 20.347], [10.186, 0.083, 22.864], [7.6, 5.332, 23.968], [3.82, 8.832, 22.576], [1.057, 3.584, 24.336], [4.936, 7.084, 22.867], [6.308, 0.083, 24.339], [1.056, 0.082, 24.338], [9.939, 2.876, 16.633], [9.188, 10.551, 19.164], [6.947, 8.157, 14.706], [10.186, 7.082, 22.864], [7.921, 6.638, 17.31], [5.751, 1.781, 12.534], [10.128, 7.698, 16.857], [0.769, 0.425, 12.699], [2.207, 6.863, 13.141], [5.502, 5.535, 18.644], [5.392, 7.107, 16.329], [7.863, 1.66, 18.603], [7.712, 3.728, 20.098], [10.151, 5.269, 18.74], [8.65, 8.659, 16.081], [7.748, 1.805, 16.343], [2.572, 5.313, 16.099], [7.726, 6.931, 20.162], [5.099, 9.264, 15.807], [2.934, 7.059, 16.588], [3.675, 5.576, 14.435], [1.161, 0.563, 15.316], [3.808, 6.992, 18.644], [7.711, 3.856, 17.346], [10.492, 8.93, 18.961], [1.253, 5.77, 14.85], [5.234, 8.894, 18.593], [8.048, 8.915, 18.598], [10.495, 1.811, 18.791], [4.025, 0.244, 16.832], [5.644, 6.572, 13.916], [0.837, 1.67, 16.835]]}, "run_times": ["melt and quench of 2 cells with the learned potential PET-MAD, 64 runs (172 atoms): 2,257 to 5,533 s each on 4 vCPUs (AMD EPYC, Intel Xeon).", "r²SCAN relaxation, 128 runs (172 atoms): 308 to 2,374 s each on 16 vCPUs (AMD EPYC, Intel Xeon).", "HSE06 single point, 4 runs (172 atoms): 555 to 691 s each on 16 vCPUs (AMD EPYC)."]}